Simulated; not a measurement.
{"formula": "Cs2NaScBi2", "space_group": "Ibam", "property": "relaxed structure and formation energy", "method": {"name": "r²SCAN+rVV10", "program": "our DFT code"}, "notes": ["A learned potential took the relaxation's first steps, and DFT finished it. No distortion of lower symmetry was looked for, except any that an order of spins or orbitals brings, so the crystal may be unstable against one.", "The values with spin–orbit coupling rest on a further run, with no atom moved. All the others leave it out. In our tests on six compounds, our DFT code and VASP differed by 0.01 eV per atom on average in the coupling's effect on the formation energy.", "The hull is built from a list of measured and predicted phases of these elements, in the same method. Most of those were relaxed by a learned potential and then loosely by DFT, which in a few left the potential's cell as it was.", "In our tests the cohesive energies of 22 transition metals missed by 0.4 eV per atom on average, and a compound carries its elements' errors in proportion.", "Without spin–orbit coupling, which lowers free atoms of Tl, Pb, Bi and Po, the cohesive energy is too high.", "The formation energy is relative to bcc Cs, bcc Na, hcp Sc (ferromagnetic in r²SCAN+rVV10, unlike the real metal; the moments lower that metal by about 40 meV per Sc atom) and rhombohedral Bi.", "Our list of phases has no other structure of this formula, so none was compared.", "With spin–orbit coupling a gap in r²SCAN+rVV10 is usually too narrow, so it needn't be nearer the real one than the gap without."], "caution": "Some of these results are doubtful; see the notes after them.", "structure": {"cell": {"a": 7.522, "b": 17.432, "c": 7.4}, "sites": [["Cs", "8j", 0.2185, 0.1781, 0], ["Na", "4a", 0, 0, 0.25], ["Sc", "4b", 0.5, 0, 0.25], ["Bi", "8j", 0.2166, 0.4075, 0]], "relaxed_in": "r²SCAN+rVV10", "before_relaxation": {"source": "a calculated one from the Alexandria database", "space_group": "Ibam", "cell": {"a": 7.638, "b": 17.798, "c": 7.507}, "sites": [["Cs", "8j", 0.2208, 0.1754, 0], ["Na", "4a", 0, 0, 0.25], ["Sc", "4b", 0.5, 0, 0.25], ["Bi", "8j", 0.2144, 0.4079, 0]]}}, "values": {"formation_energy_eV_per_atom": -0.735, "energy_above_hull_meV_per_atom": 0, "cohesive_energy_eV_per_atom": 2.73, "band_gap_eV": 1.23, "gap_is_direct": false, "least_direct_gap_eV": 1.25, "density_g_per_cm3": 5.15, "volume_Å3_per_atom": 40.43, "magnetic_order": "none", "formation_energy_with_spin_orbit_eV_per_atom": -0.719, "band_gap_with_spin_orbit_eV": 1.09, "least_direct_gap_with_spin_orbit_eV": 1.11, "dimensions_of_bonding": 3, "is_polar": false, "nearest_neighbours_Å": {"Sc–Bi": 2.95, "Na–Bi": 3.25, "Cs–Na": 3.97}, "neighbours": {"Cs": "2 Na at 3.97 Å, 5 Bi at 4.00 to 4.06 Å, 2 Sc at 4.19 Å and 4 Cs (2 at 4.49 and 2 at 4.52 Å) [1 more Bi at 4.74 Å]", "Na": "4 Bi at 3.25 Å, 2 Na at 3.70 Å, 2 Sc at 3.76 Å and 4 Cs at 3.97 Å", "Sc": "4 Bi at 2.95 Å, 2 Sc at 3.70 Å, 2 Na at 3.76 Å and 4 Cs at 4.19 Å", "Bi": "2 Sc at 2.95 Å (78° apart), 2 Na at 3.25 Å and 5 Cs at 4.00 to 4.06 Å [1 more Cs at 4.74 Å]"}, "lowest_mixture_of_other_formulas": [{"formula": "Cs3ScBi2", "space_group": "Ibam", "share_of_atoms": 0.667, "formation_energy_eV_per_atom": -0.679, "structure_is_by_analogy": true}, {"formula": "Na3Bi", "space_group": "P6_3/mmc", "share_of_atoms": 0.222, "formation_energy_eV_per_atom": -0.495, "structure_is_from": "the Materials Project"}, {"formula": "ScBi", "space_group": "P6_3/mmc", "share_of_atoms": 0.111, "formation_energy_eV_per_atom": -0.864, "structure_is_from": "our own calculations"}], "energy_above_that_mixture_meV_per_atom": -77}, "notes_on_the_results": {"notes": ["The relaxed crystal is itself among the listed phases, one from Alexandria.", "No moments survive from a start with parallel spins.", "The band gap is indirect, from a point near k = (0.5, 0, 0) to Γ. The least direct gap lies at a point near k = (0.5, 0, 0). Here k is in the reciprocal axes of the conventional cell.", "Spin–orbit coupling narrows the gap in r²SCAN+rVV10 little, if at all. In our tests on such compounds of Pb, Bi or Po, that gap was typically 20 to 30% narrower than HSE06's, which may itself be too wide."], "on_the_method": {"known_error": "On compounds with a large volume per atom in our tests, it missed measured formation enthalpies by 0.06 eV per atom and volumes by 1.7% on average. Its competing phases and elements may have used any of our builds. Put on one zero, their energies agreed within 0.13 meV per atom in nine of ten, but about one magnetic run in fifty ended in another state."}}, "run_times": {"relaxation_and_ground_state": ["The learned potential PET-MAD, first guess at the structure, which DFT may not use (12 atoms): 13 s on 4 vCPUs (AMD EPYC).", "Our DFT code, r²SCAN+rVV10 single point, 2 runs (12 atoms): 8 s (16 k-points) and 28 s (3×3×3 k-mesh, spin-polarised) on 4 vCPUs (Intel Xeon).", "Our DFT code, r²SCAN+rVV10 relaxation, 2 runs (12 atoms): 11 s (3×3×3 k-mesh, 6 steps) and 15 s (75 k-points, 2 steps) on 16 vCPUs (Intel Xeon).", "Our DFT code, r²SCAN+rVV10 single point with band energies, 2 runs (12 atoms, 3×3×3 k-mesh): 9 s (bands at 32 k-points) and 10 s (bands at 46 k-points) on 16 vCPUs (Intel Xeon).", "Our DFT code, r²SCAN+rVV10+SOC single point with band energies, 2 runs (12 atoms, 16 k-points): 21 s (with a search for the band edges over many further k-points) and 25 s (bands at 9 k-points) on 16 vCPUs (Intel Xeon).", "Together these used 28 vCPU-minutes."]}}